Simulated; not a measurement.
{"formula": "K3EuGe3O8(OH)2", "space_group": "Pnma", "property": "Mössbauer parameters", "of": {"nucleus": "151Eu"}, "method": {"name": "r²SCAN", "program": "dft", "known_error": "In our tests its isomer shifts missed 26 measured ones by 1.3 mm/s on average, of a range of 14."}, "notes": ["The parameters are for atoms at rest. Velocities are for the γ ray of 21.54 keV. The coupling is eQVzz, for the ground level's tabulated quadrupole moment Q of +903 mb (Stone, IAEA, INDC(NDS)-0833, 2021).", "The isomer shift is against EuF₃, from the density at the nucleus by a straight line that is fitted to the measured shifts of 26 sites. It spreads the shifts of Eu(II) about half as widely again as they are measured. For Eu(III) it has held only in oxides and a fluoride. Beside Cl and Br, r²SCAN left that ion partly divalent, and its shift 4 mm/s too low. We haven't compared this nucleus's calculated couplings with measured ones.", "Spin–orbit coupling is left out, which can move the gradients at and beside Eu. In our tests it moved some heavy elements' by next to nothing, and Bi's in Bi₂Se₃ by over half.", "The gradients are those of the magnetic state, whose order, uneven filling of the orbitals or slight distortion can give a site a gradient or an asymmetry that the structure's symmetry forbids.", "The remaining notes are on the crystal's structure and ground state.", "r²SCAN puts Eu's filled 4f levels too high, which narrows the gap of a compound of divalent Eu or closes it, and its volume can be 5% too small. It also binds trivalent Eu too weakly, by about 0.6 eV for each Eu atom beyond its usual error, in our test against measurement.", "Beside the open 4f shell of trivalent Ce, Eu or Yb, the gap in r²SCAN usually opens at the 4f levels, and was 4 to 8 times too narrow in our tests on five oxides.", "r²SCAN can choose the wrong magnetic order, or give one to a crystal that really has none."], "caution": "The crystal's structure or ground state is in some doubt; see the notes after the results.", "structure": {"cell": {"a": 13.729, "b": 13.684, "c": 6.09}, "sites": [["K", "4c", 0.1287, 0.25, 0.0744], ["K", "8d", 0.1321, 0.0187, 0.4129], ["Eu", "4c", 0.4567, 0.25, 0.9176], ["Ge", "4c", 0.2453, 0.25, 0.5806], ["Ge", "8d", 0.0989, 0.5974, 0.9112], ["O", "4c", 0.1206, 0.25, 0.5697], ["O", "4c", 0.2953, 0.25, 0.839], ["O", "8d", 0.0329, 0.6282, 0.1443], ["O", "8d", 0.0386, 0.6234, 0.6699], ["O", "8d", 0.1318, 0.0296, 0.9161], ["O", "8d", 0.2184, 0.6475, 0.9178], ["H", "8d", 0.0719, 0.0687, 0.8844]], "relaxed_in": "r²SCAN", "starting_structure": "a measured one from the Crystallography Open Database"}, "values": {"sites": {"Eu": {"isomer_shift_mm_per_s": 2.2, "quadrupole_coupling_mm_per_s": null}}}, "ground_state": {"method": "r²SCAN", "program": "dft", "energy_above_hull_meV_per_atom": 0, "magnetic_order": "ferromagnetic", "kind_of_order_is_decided_in_this_method": false}, "notes_on_the_results": {"notes": ["At Eu the calculation gives a quadrupole coupling eQVzz of +8.74 mm/s, from Vzz = +6.96 at 54° to its shortest bond (to O) and η = 0.90, with Vzz in 10²¹ V/m².", "No quadrupole coupling is given as a value, since the f shell isn't half full, and this calculation can't be relied on for which of its orbitals are filled.", "No hyperfine field is given, since in our tests at Eu and Gd its contact part was 3 to 8 times the whole measured field.", "The remaining notes are on the crystal's structure and ground state.", "Its Eu has a moment of about 6 μB, which marks it as trivalent, or nearly so. The real trivalent ion has no moment in its ground state, since its orbital moment, which is left out here, cancels its spin. r²SCAN also puts its one empty majority-spin 4f level at or just above the Fermi level, which closes any real gap or makes it far too narrow.", "The magnetic order is undecided, since the lowest states are too close to rank with confidence."]}, "run_times": {"this_property": ["r²SCAN single point with electric field gradients (76 atoms, 32 k-points, spin-polarised): 2.5 min on 16 vCPUs (AMD EPYC)."]}}